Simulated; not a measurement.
{"formula": "BiSBr", "space_group": "Pnma", "property": "band gap", "method": {"name": "HSE06, without phonons or spin–orbit coupling, but for the values that name the coupling", "program": "dft", "known_error": "In our tests on 56 compounds of Tl, Pb or Bi, HSE06 without spin–orbit coupling missed the measured gap by 0.5 eV on average, and was usually too wide."}, "notes": ["HSE06's band edges were sought on its k-mesh, at points where the ground state's bands lie at or near their edges, and where its own levels pointed to a narrower gap. So a place that symmetry doesn't fix is usually taken from those bands, and is only rough.", "The change that spin–orbit coupling makes to the gap is from HSE06 made self-consistent with it.", "In our tests on 16 gaps under 4 eV, HSE06 with the coupling was 0.2 eV narrower than measured on average, and it can be 1 eV narrower in an ionic crystal.", "Coordinates of k are in the reciprocal axes of the conventional cell.", "The remaining notes are on the crystal's structure and ground state.", "A crystal with this formula and space group has been made, but this one began from another, predicted structure, and needn't have the same arrangement of atoms."], "caution": "The crystal's structure or ground state is in some doubt; see the notes after the results.", "values": {"band_gap_eV": 2.63, "gap_type": "indirect", "valence_top_at": "near k = (0.5, 0.15, 0.5)", "conduction_bottom_at": "near k = (0, 0, 0.22)", "least_direct_gap_eV": 2.67, "least_direct_gap_at": "near k = (0.04, 0, 0.21)", "band_gap_with_spin_orbit_eV": 1.9, "gap_type_with_spin_orbit": "indirect, but nearly direct", "least_direct_gap_with_spin_orbit_eV": 1.91}, "measured": ["Measured: band gap 1.88 eV (SbSI type).", "Measured: band gap 1.95 eV (experimental value quoted from Springer Materials).", "Measured on BiSBr (Pnma): smallest direct gap 1.97 eV (nanostructure, diffuse reflectance).", "Measured on BiSBr (Pnma): smallest direct gap 2.03 eV (film, photothermal deflection spectroscopy)."], "structure": {"cell": {"a": 10.995, "b": 4.104, "c": 7.745}, "sites": [["Bi", "4c", 0.1399, 0.25, 0.0953], ["S", "4c", 0.3996, 0.25, 0.3702], ["Br", "4c", 0.3838, 0.25, 0.8812]], "relaxed_in": "r²SCAN+rVV10", "starting_structure": "a calculated one from the Open Quantum Materials Database"}, "ground_state": {"method": "r²SCAN+rVV10", "program": "dft", "energy_above_hull_meV_per_atom": 16, "band_gap_eV": 2.19, "band_gap_with_spin_orbit_eV": 1.5, "magnetic_order": "none"}, "notes_on_the_results": {"notes": ["The remaining notes are on the crystal's structure and ground state.", "The crystal's relaxation moved far from the starting structure.", "The crystal lies 16 meV per atom above another structure of this formula, one from the Materials Project in space group Pnma too but with its atoms arranged differently."]}, "run_times": {"this_property": ["HSE06 single point with band energies, 2 runs (12 atoms): 12 s (18 k-points, bands at 4 k-points) and 26 s (32 k-points, bands at 5 k-points) on 16 vCPUs (Intel Xeon).", "HSE06+SOC single point with band energies (12 atoms, 18 k-points, bands at 4 k-points): 4.4 min on 16 vCPUs (Intel Xeon).", "Together these used 81 vCPU-minutes."]}}